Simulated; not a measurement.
{"formula": "KGe2SbBr8", "space_group": "P-1", "property": "Mössbauer parameters", "of": {"nucleus": "121Sb"}, "method": {"name": "r²SCAN+rVV10", "program": "dft", "known_error": "In our tests its isomer shifts missed 16 measured ones by 0.5 mm/s on average, and its quadrupole couplings missed 83 measured ones of various elements, three of them Sb's, by 10% in the median."}, "notes": ["The parameters are for atoms at rest. Velocities are for the γ ray of 37.13 keV. The coupling is eQVzz, for the ground level's tabulated quadrupole moment Q of −543 mb (Stone, IAEA, INDC(NDS)-0833, 2021).", "The isomer shift is against InSb, from the density at the nucleus by a straight line that is fitted to the measured shifts of 16 sites. In our tests that line put InSb itself at +0.47 mm/s, and not at zero. How well it ranks similar crystals hasn't been tested.", "Spin–orbit coupling is left out, which can move the gradients at and beside Sb. In our tests it moved some heavy elements' by next to nothing, and Bi's in Bi₂Se₃ by over half.", "Where the asymmetry is near 1, the signs and Vzz's axis say little.", "The remaining notes are on the crystal's structure and ground state.", "The gap of a halide in r²SCAN+rVV10 is typically 25 to 35% too narrow, by our tests."], "structure": {"cell": {"a": 6.489, "b": 7.012, "c": 8.865, "alpha": 85.81, "beta": 87.72, "gamma": 88}, "sites": [["K", "1a", 0, 0, 0], ["Ge", "2i", 0.4716, 0.4734, 0.2514], ["Sb", "1b", 0, 0, 0.5], ["Br", "2i", 0.2497, 0.8315, 0.2804], ["Br", "2i", 0.2401, 0.3352, 0.4768], ["Br", "2i", 0.2686, 0.8519, 0.7236], ["Br", "2i", 0.2606, 0.3721, 0.048]], "relaxed_in": "r²SCAN+rVV10", "starting_structure": "a calculated one from the Alexandria database"}, "values": {"sites": {"Sb": {"isomer_shift_mm_per_s": -9.35, "quadrupole_coupling_mm_per_s": 2.12, "Vzz_1e21_V_per_m2": -4.84, "asymmetry": 0.89, "Vzz_axis": "at 15° to its shortest bond (to Br)"}}}, "ground_state": {"method": "r²SCAN+rVV10", "program": "dft", "energy_above_hull_meV_per_atom": 58, "magnetic_order": "none"}, "notes_on_the_results": {"notes": ["By Löwdin's projections, Sb's valence shell holds 1.95 s and 2.12 p electrons, of which the p orbital along the axis of Vzz holds 0.72 electrons, and the two across it 0.70 each on average. These counts move charge from anions to cations, so they compare only between sites with like neighbours, and to about 0.03 electron. In our tests an imbalance of under 0.2 electron followed the gradient poorly. In a few test crystals an s electron was worth about −19 mm/s of shift, and a p electron +1."]}, "run_times": {"this_property": ["r²SCAN+rVV10 single point with electric field gradients (12 atoms, 96 k-points): 6 s on 16 vCPUs (AMD EPYC).", "r²SCAN+rVV10 single point (12 atoms, 96 k-points): 21 s on 16 vCPUs (Intel Xeon).", "Together these used 7.2 vCPU-minutes."]}}